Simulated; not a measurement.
{"formula": "Hg4CdS5", "space_group": "P3m1", "property": "phonon spectrum", "method": {"name": "harmonic phonons by finite displacements in r²SCAN+rVV10", "program": "Our DFT code for the forces and phonopy 4.13 for the interpolation, with our own scripts for the force constants and sums", "known_error": "In our tests of r²SCAN, 11 of 136 crystals with a measured structure had an imaginary mode, and in 7 crystals whose lowest mode was at 20i to 73i cm⁻¹, VASP's lay within 9 cm⁻¹ of it."}, "notes": ["The force constants are from frozen waves at 4 distinct wavevectors, on a superlattice that is at least 8 Å across. The softest waves were calculated again with more k-points.", "The electrons are smeared by 0.15 eV, which weakens any anomaly that comes from the Fermi surface.", "The k-points can move a metal's low modes far: in our tests a denser mesh raised one by half in one metal, and made a large imaginary one real in another.", "A negative frequency is an imaginary one.", "Wavevectors q are in the reciprocal axes of the conventional cell.", "The values leave out spin–orbit coupling."], "caution": "Some of these results are doubtful; see the notes after them.", "structure": {"cell": {"a": 4.165, "c": 33.946}, "sites": [["Hg", "1a", 0, 0, 0], ["Hg", "1a", 0, 0, 0.1988], ["Hg", "1a", 0, 0, 0.3979], ["Hg", "1a", 0, 0, 0.5987], ["Hg", "1a", 0, 0, 0.7994], ["Hg", "1b", "1/3", "2/3", 0.4984], ["Hg", "1b", "1/3", "2/3", 0.6991], ["Hg", "1b", "1/3", "2/3", 0.8998], ["Cd", "1b", "1/3", "2/3", 0.1], ["Cd", "1b", "1/3", "2/3", 0.2989], ["S", "1a", 0, 0, 0.1235], ["S", "1a", 0, 0, 0.3225], ["S", "1a", 0, 0, 0.5233], ["S", "1a", 0, 0, 0.724], ["S", "1a", 0, 0, 0.9247], ["S", "1b", "1/3", "2/3", 0.025], ["S", "1b", "1/3", "2/3", 0.224], ["S", "1b", "1/3", "2/3", 0.423], ["S", "1b", "1/3", "2/3", 0.6237], ["S", "1b", "1/3", "2/3", 0.8244]], "relaxed_in": "r²SCAN+rVV10", "starting_structure": "a calculated one from the Alexandria database"}, "values": {"has_imaginary_modes": null, "highest_frequency_cm-1": 295, "optical_frequencies_at_gamma_cm-1": [12, 12, 12, 12, 18, 18, 19, 19, 19, 19, 20, 20, 21, 21, 28, 28, 30, 30, 34, 36, 61, 65, 79, 84, 88, 102, 107, 176, 176, 179, 181, 181, 188, 188, 194, 194, 195, 195, 203, 203, 209, 209, 212, 212, 245, 245, 245, 246, 246, 248, 264, 267, 276, 283, 288, 291, 294], "frequencies_at_zone_boundary_cm-1": {"A": [6, 6, 6, 6, 16, 16, 16, 16, 17, 18, 19, 19, 20, 20, 20, 20, 20, 20, 28, 28, 30, 30, 50, 51, 71, 76, 85, 88, 102, 107, 176, 176, 181, 181, 188, 188, 194, 194, 196, 196, 203, 203, 209, 209, 212, 212, 227, 231, 245, 245, 246, 246, 257, 260, 269, 276, 283, 288, 291, 294], "M": [16, 17, 18, 19, 19, 19, 19, 20, 20, 21, 22, 23, 26, 28, 29, 34, 43, 44, 47, 51, 87, 91, 93, 95, 95, 95, 102, 105, 130, 132, 223, 227, 231, 232, 232, 236, 237, 240, 242, 244, 247, 250, 253, 256, 256, 263, 265, 267, 269, 270, 276, 279, 281, 283, 284, 287, 289, 290, 294, 295], "L": [16, 17, 18, 19, 19, 19, 19, 20, 20, 21, 23, 23, 26, 27, 31, 34, 43, 44, 47, 51, 88, 90, 93, 95, 95, 95, 102, 105, 130, 132, 223, 227, 231, 232, 233, 236, 236, 241, 242, 244, 247, 249, 253, 256, 258, 261, 265, 267, 269, 270, 277, 279, 281, 282, 285, 287, 289, 290, 294, 295]}, "dispersion_cm-1": {"(ζ, 0, 0)": {"ζ = 0": [0, 0, 0, 12, 12, 12, 12, 18, 18, 19, 19, 19, 19, 20, 20, 21, 21, 28, 28, 30, 30, 34, 36, 61, 65, 79, 84, 88, 102, 107, 176, 176, 179, 181, 181, 188, 188, 194, 194, 195, 195, 203, 203, 209, 209, 212, 212, 245, 245, 245, 246, 246, 248, 264, 267, 276, 283, 288, 291, 294], "ζ = 1/4*": [-7, 12, 13, 15, 17, 18, 19, 19, 20, 20, 21, 28, 31, 38, 40, 40, 42, 46, 51, 55, 67, 72, 77, 82, 85, 88, 89, 94, 110, 111, 201, 203, 205, 212, 217, 219, 226, 228, 229, 231, 232, 236, 236, 237, 240, 243, 245, 249, 252, 256, 258, 258, 261, 265, 267, 270, 276, 281, 283, 287], "ζ = 1/2": [16, 17, 18, 19, 19, 19, 19, 20, 20, 21, 22, 23, 26, 28, 29, 34, 43, 44, 47, 51, 87, 91, 93, 95, 95, 95, 102, 105, 130, 132, 223, 227, 231, 232, 232, 236, 237, 240, 242, 244, 247, 250, 253, 256, 256, 263, 265, 267, 269, 270, 276, 279, 281, 283, 284, 287, 289, 290, 294, 295]}, "(ζ, ζ, 0)": {"ζ = 0": [0, 0, 0, 12, 12, 12, 12, 18, 18, 19, 19, 19, 19, 20, 20, 21, 21, 28, 28, 30, 30, 34, 36, 61, 65, 79, 84, 88, 102, 107, 176, 176, 179, 181, 181, 188, 188, 194, 194, 195, 195, 203, 203, 209, 209, 212, 212, 245, 245, 245, 246, 246, 248, 264, 267, 276, 283, 288, 291, 294], "ζ = 1/3*": [-20, -20, -15, -15, 12, 13, 16, 25, 26, 39, 51, 53, 53, 54, 54, 55, 56, 56, 81, 84, 85, 85, 86, 87, 88, 88, 98, 101, 122, 124, 239, 239, 241, 243, 246, 246, 248, 254, 255, 256, 258, 260, 262, 266, 266, 268, 269, 269, 269, 271, 272, 273, 273, 275, 278, 281, 281, 285, 290, 293], "ζ = 1/2": [16, 17, 18, 19, 19, 19, 19, 20, 20, 21, 22, 23, 26, 28, 29, 34, 43, 44, 47, 51, 87, 91, 93, 95, 95, 95, 102, 105, 130, 132, 223, 227, 231, 232, 232, 236, 237, 240, 242, 244, 247, 250, 253, 256, 256, 263, 265, 267, 269, 270, 276, 279, 281, 283, 284, 287, 289, 290, 294, 295]}, "(0, 0, ζ)": {"ζ = 0": [0, 0, 0, 12, 12, 12, 12, 18, 18, 19, 19, 19, 19, 20, 20, 21, 21, 28, 28, 30, 30, 34, 36, 61, 65, 79, 84, 88, 102, 107, 176, 176, 179, 181, 181, 188, 188, 194, 194, 195, 195, 203, 203, 209, 209, 212, 212, 245, 245, 245, 246, 246, 248, 264, 267, 276, 283, 288, 291, 294], "ζ = 1/4*": [3, 3, 9, 9, 9, 14, 14, 17, 17, 19, 19, 20, 20, 20, 20, 21, 21, 26, 28, 28, 30, 30, 43, 56, 68, 77, 84, 88, 102, 107, 176, 176, 181, 181, 188, 188, 194, 194, 195, 195, 198, 203, 203, 209, 209, 212, 212, 244, 245, 245, 246, 246, 250, 265, 267, 276, 283, 288, 291, 294], "ζ = 1/2": [6, 6, 6, 6, 16, 16, 16, 16, 17, 18, 19, 19, 20, 20, 20, 20, 20, 20, 28, 28, 30, 30, 50, 51, 71, 76, 85, 88, 102, 107, 176, 176, 181, 181, 188, 188, 194, 194, 196, 196, 203, 203, 209, 209, 212, 212, 227, 231, 245, 245, 246, 246, 257, 260, 269, 276, 283, 288, 291, 294]}}, "density_of_states": {"bin_width_cm-1": 20, "percent_of_modes": [8, 14, 9, 3, 10, 3, 2, 0, 0, 1, 4, 11, 13, 14, 7], "percent_imaginary": 1.9}, "mean_frequency_cm-1": null, "zero_point_energy_meV_per_atom": null, "vibrational_entropy_J_per_K_mol_atoms": null, "isochoric_heat_capacity_J_per_K_mol_atoms": null}, "ground_state": {"method": "r²SCAN+rVV10", "program": "our DFT code", "energy_above_hull_meV_per_atom": 36, "magnetic_order": "none"}, "notes_on_the_results": {"notes": ["It isn't settled whether any mode is imaginary. Although no mode is imaginary at the wavevectors that were calculated, the interpolation makes 1.9% of the modes between them imaginary, down to 21i cm⁻¹. Calculated directly at q = (1/3, 1/3, 1/3), where it gave 21i, the lowest mode is 15 cm⁻¹. The interpolation dips at q = (1/5, 0, 0) too, where there is no direct result.", "The zone's boundary is listed only where a wave doubles the cell. The softest mode there has 85% of its kinetic energy on Hg and 14% on S, and moves the atoms mostly perpendicular to c.", "The sums over the modes don't count as values, since they need every mode to be real, which is in doubt. With every imaginary mode, which is 1.9% of all, taken as a real one of the same size, the sums over the zone give a mean frequency of 151 cm⁻¹, a zero-point energy of 28.2 meV per atom, and at 298 K an entropy of 44.1 and a heat capacity of 23.4 J/(K·mol of atoms). The lowest gap in the spectrum runs from 132 to 176 cm⁻¹.", "It's calculated as a metal, without LO–TO splitting, so if the real crystal has a gap, the top of each band of modes may be too low.", "The dispersion's lines are in the reciprocal axes of the conventional cell, and run from Γ up to the wave that doubles the primitive cell. A point with * is interpolated, which is least sure for the lowest branches, and can make a real mode imaginary. On a superlattice under 10 Å across, a low mode with * can be off by half or more, as one was in our test of HfVGe. Here the interpolation may well make the lowest modes too soft.", "The remaining notes are on the crystal's structure and ground state.", "In r²SCAN+rVV10, a gap as narrow as this crystal's is often half the real one, or less."]}, "run_times": {"this_property": ["Our DFT code, r²SCAN+rVV10 single point, 203 runs: from 19 s (20 atoms, 75 k-points) to 14 min (40 atoms, 192 k-points) on 16 vCPUs, summing to 11 h.", "phonopy, phonon spectrum and thermal properties from given force constants (20 atoms): 3 s on 4 vCPUs (AMD EPYC).", "phonopy, phonon density of states from given force constants (20 atoms): 2 s on 4 vCPUs (AMD EPYC).", "phonopy, phonon dispersion from given force constants (20 atoms): 2 s on 4 vCPUs (AMD EPYC).", "Together these used 180 vCPU-hours."]}}